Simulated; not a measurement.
{"formula": "TlScGeCl6", "space_group": "P312", "property": "spin–orbit splittings at the band edges", "method": {"name": "r²SCAN with spin–orbit coupling", "program": "dft", "known_error": "In our tests on 11 semiconductors with no atom heavier than tellurium, r²SCAN's split-off energies were typically 5% under the measured ones (in Carrier and Wei, arXiv:cond-mat/0403409), while its gaps are usually too narrow, and its spin splittings have had only one test against measurement (Sakano et al., arXiv:1205.3005)."}, "notes": ["The bands, and so the gap, were made self-consistent with spin–orbit coupling, with no atom moved.", "Coordinates of k are in the reciprocal axes of the conventional cell.", "The remaining notes are on the crystal's structure and ground state.", "The gap of a halide in r²SCAN+rVV10 is typically 25 to 35% too narrow, by our tests."], "values": {"r²SCAN_gap_without_the_coupling_eV": 3.2, "r²SCAN_gap_with_the_coupling_eV": 3.14, "valence_top_at": "Γ", "conduction_bottom_at": "near k = (0.21, 0.17, 0.42)", "valence_spin_splitting_meV": 0, "valence_spin_splitting_coefficient_α_eV_Å": 0.06, "conduction_spin_splitting_meV": 61}, "structure": {"cell": {"a": 6.732, "c": 6.656}, "sites": [["Tl", "1a", 0, 0, 0], ["Sc", "1d", "1/3", "2/3", 0.5], ["Ge", "1f", "2/3", "1/3", 0.5], ["Cl", "6l", 0.0172, 0.3829, 0.2816]], "relaxed_in": "r²SCAN+rVV10", "starting_structure": "a calculated one from the Alexandria database"}, "ground_state": {"method": "r²SCAN+rVV10", "program": "dft", "energy_above_hull_meV_per_atom": 41, "magnetic_order": "none"}, "notes_on_the_results": {"notes": ["Without the coupling, neither edge is a threefold level that lies clear of the other bands, so no split-off energy is given.", "Spins at the valence edge: the band's two branches lie within 1 meV of each other. Near Γ they part by 2αk, with a linear coefficient α of 0.06 eV Å in every direction. The spins point towards the point or away from it, in a radial pattern, one way where k lies along [0 0 1] and the other way where it lies across that. Their component along any one axis makes up at most 40% of their squared length, with each direction of k weighted by its splitting squared. Rashba's pattern makes up 0% of the spins' squared length, with the same weights.", "Spins at the conduction edge: the band's two branches lie 61 meV apart. The edge is a valley away from the k-points at which time reversal makes them meet, so it has no linear coefficient. Of such points the band comes nearest to the edge at L, 62 meV higher, near which its branches part by 2αk, with α of 0.16 eV Å roughly along [0 3 −1], 0.14 along [2 1 0], and next to nothing at right angles to both."]}, "run_times": {"this_property": ["r²SCAN single point, 2 runs (9 atoms): 5 s (4×4×4 k-mesh) and 7 s (150 k-points) on 4 vCPUs (AMD EPYC).", "r²SCAN single point with band energies, 3 runs (9 atoms, 4×4×4 k-mesh): from 5 s (bands at 6 k-points) to 9 s (bands at 49 k-points) on 4 vCPUs (AMD EPYC), summing to 21 s.", "r²SCAN+SOC single point with band energies (9 atoms, 4×4×4 k-mesh, with a search for the band edges over many further k-points): 15 s on 16 vCPUs (AMD EPYC).", "Together these used 6.2 vCPU-minutes."]}}